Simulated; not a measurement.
{"formula": "KLiZrTe3", "space_group": "P2_1/m", "property": "relaxed structure and formation energy", "method": {"name": "r²SCAN+rVV10", "program": "dft"}, "notes": ["A learned potential took the relaxation's first steps, and DFT finished it. No distortion of lower symmetry was looked for, except any that an order of spins or orbitals brings, so the crystal may be unstable against one.", "The values with spin–orbit coupling rest on a further run, with no atom moved. All the others leave it out.", "The hull is built from a list of measured and predicted phases of these elements, in the same method. Most of those were relaxed by a learned potential and then loosely by DFT, which in a few left the potential's cell as it was.", "In our tests the cohesive energies of 22 transition metals missed by 0.4 eV per atom on average, and a compound carries its elements' errors in proportion.", "A label such as Te1 counts that element's sites, in the structure's order.", "The formation energy is relative to bcc K, bcc Li, ω-Zr (lower in r²SCAN+rVV10 than its usual form) and trigonal Te.", "Our list of phases has no other structure of this formula, so none was compared.", "Without spin–orbit coupling, a narrow gap in r²SCAN+rVV10 of a compound of Sb, Te, Hg or Tl can be too wide as well as too narrow.", "With spin–orbit coupling a gap in r²SCAN+rVV10 is usually too narrow, so it needn't be nearer the real one than the gap without."], "caution": "Some of these results are doubtful; see the notes after them.", "structure": {"cell": {"a": 9.189, "b": 4.243, "c": 10.136, "beta": 107.98}, "sites": [["K", "2e", 0.2171, 0.25, 0.2621], ["Li", "2e", 0.0777, 0.25, 0.6004], ["Zr", "2e", 0.6824, 0.25, 0.1597], ["Te", "2e", 0.114, 0.25, 0.8761], ["Te", "2e", 0.5442, 0.25, 0.8508], ["Te", "2e", 0.7644, 0.25, 0.4523]], "relaxed_in": "r²SCAN+rVV10", "before_relaxation": {"source": "a calculated one from the Alexandria database", "space_group": "P2_1/m", "cell": {"a": 9.45, "b": 4.259, "c": 10.32, "beta": 109.08}, "sites": [["K", "2e", 0.2162, 0.25, 0.26], ["Li", "2e", 0.0784, 0.25, 0.6021], ["Zr", "2e", 0.6816, 0.25, 0.1617], ["Te", "2e", 0.1204, 0.25, 0.8759], ["Te", "2e", 0.5416, 0.25, 0.8528], ["Te", "2e", 0.7685, 0.25, 0.4521]]}}, "values": {"formation_energy_eV_per_atom": -1.17, "energy_above_hull_meV_per_atom": 1, "cohesive_energy_eV_per_atom": 3.84, "band_gap_eV": 0.62, "gap_is_direct": true, "least_direct_gap_eV": 0.62, "density_g_per_cm3": 4.59, "volume_Å3_per_atom": 31.33, "magnetic_order": "none", "formation_energy_with_spin_orbit_eV_per_atom": -1.163, "band_gap_with_spin_orbit_eV": 0.37, "least_direct_gap_with_spin_orbit_eV": 0.37, "dimensions_of_bonding": 3, "is_polar": false, "nearest_neighbours_Å": {"Li–Te": 2.71, "Zr–Te": 2.83, "K–Te": 3.49}, "neighbours": {"K": "7 Te at 3.49 to 3.73 Å", "Li": "4 Te (3 at 2.71 and 1 at 2.81 Å), 2 Li at 2.98 Å and 2 Zr at 3.46 Å [LiTe₄ tetrahedron, angles 103 to 115°]", "Zr": "6 Te at 2.83 to 2.99 Å and 2 Li at 3.46 Å [ZrTe₆ octahedron, angles 84 to 99°]", "Te1": "1 Li at 2.71 Å, 2 Zr at 2.92 Å and 3 K (2 at 3.62 and 1 at 3.73 Å)", "Te2": "3 Zr (2 at 2.95 and 1 at 2.99 Å) and 2 K at 3.49 Å", "Te3": "3 Li (2 at 2.71 and 1 at 2.81 Å), 1 Zr at 2.83 Å and 2 K at 3.55 Å"}, "lowest_mixture_of_other_formulas": [{"formula": "K3LiZr2Te6", "space_group": "C2/m", "share_of_atoms": 0.667, "formation_energy_eV_per_atom": -1.197, "structure_is_from": "Alexandria"}, {"formula": "Li2Te", "space_group": "Fm-3m", "share_of_atoms": 0.167, "formation_energy_eV_per_atom": -1.178, "structure_is_from": "the Materials Project"}, {"formula": "ZrTe2", "space_group": "P-3m1", "share_of_atoms": 0.167, "formation_energy_eV_per_atom": -1.057, "structure_is_from": "the Materials Project"}], "energy_above_that_mixture_meV_per_atom": 1}, "notes_on_the_results": {"notes": ["With a gap as narrow as this crystal's, r²SCAN+rVV10 can put the wrong valley lowest, as it does in Ge.", "Through its 4 Te, Li shares edges with 2 Li and 2 Zr, and corners with 2 Li (Li–Te–Li 103°) and 1 Zr. Through its 6 Te, Zr shares edges with 2 Li and 4 Zr, and a corner with 1 Li. That count leaves out K.", "The relaxed crystal is itself among the listed phases, one from Alexandria.", "No moments survive from a start with parallel spins.", "The band gap is direct, at Γ."], "on_the_method": {"known_error": "On compounds with a large volume per atom in our tests, it missed measured formation enthalpies by 0.06 eV per atom and volumes by 1.7% on average. Its competing phases and elements may have used any of our builds. Put on one zero, their energies agreed within 0.13 meV per atom in nine of ten, but about one magnetic run in fifty ended in another state."}}, "run_times": {"relaxation_and_ground_state": ["The learned potential PET-MAD, first guess at the structure, which DFT may not use (12 atoms): 13 s on 4 vCPUs (AMD EPYC).", "r²SCAN+rVV10 single point, 2 runs (12 atoms): 15 s (36 k-points) and 33 s (24 k-points, spin-polarised) on 4 vCPUs (Intel Xeon).", "r²SCAN+rVV10 single point, 2 runs (12 atoms): 13 s (128 k-points) and 13 s (120 k-points) on 16 vCPUs.", "r²SCAN+rVV10 relaxation (12 atoms, 48 k-points, 7 steps): 36 s on 16 vCPUs (Intel Xeon).", "r²SCAN+rVV10 single point with band energies, 2 runs (12 atoms, 60 k-points): 8 s (bands at 28 k-points) and 24 s (bands at 119 k-points) on 16 vCPUs (Intel Xeon).", "r²SCAN+rVV10+SOC single point with band energies, 2 runs (12 atoms, 36 k-points): 19 s (with a search for the band edges over many further k-points) and 27 s (bands at 11 k-points) on 16 vCPUs (Intel Xeon).", "Together these used 41 vCPU-minutes."]}}